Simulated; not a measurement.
{"formula": "CoPt3Cu2", "space_group": "Cmmm", "property": "Bader charges", "method": {"name": "r²SCAN, with Bader's analysis of the density", "program": "our DFT code", "known_error": "In our tests on over 100 crystals, our DFT code's and VASP's mean charges of an element differed by 0.01 e in the median, and by about 0.3 e at most, in perchlorates, where our DFT code's match a calculation with all the electrons."}, "notes": ["A Bader charge is not an oxidation state: in a salt it's usually smaller, and in an alloy it also counts how the atoms share the space.", "Our own script averages the atoms' charges, and gives any maximum of the density on a bond between two like atoms of a non-metal or metalloid to those atoms.", "Electrons between the atoms, as in an electride, count as an atom's unless the density has a maximum there.", "The values leave out spin–orbit coupling.", "The remaining notes are on the crystal's structure and ground state.", "r²SCAN puts the magnetic metals Cr, Fe and Co too low in energy beside many of their compounds, so one that has been made can seem unstable, most of all where that element is among its competing phases.", "r²SCAN can give a metal moments that are too large, or that the real one lacks, and can choose the wrong order."], "structure": {"cell": {"a": 3.856, "b": 11.589, "c": 7.248}, "sites": [["Co", "4i", 0, 0.1682, 0], ["Pt", "4k", 0, 0, 0.2491], ["Pt", "8n", 0, 0.3334, 0.2473], ["Cu", "2b", 0.5, 0, 0], ["Cu", "2c", 0.5, 0, 0.5], ["Cu", "4j", 0, 0.1674, 0.5]], "relaxed_in": "r²SCAN", "starting_structure": "a calculated one from the Alexandria database"}, "values": {"mean_charges_e": {"Co": 0.67, "Pt": -0.48, "Cu": 0.38}, "mean_basin_volumes_Å3": {"Co": 9.8, "Pt": 16.9, "Cu": 10.2}}, "ground_state": {"method": "r²SCAN", "program": "our DFT code", "energy_above_hull_meV_per_atom": 15, "magnetic_order": "antiferromagnetic"}, "run_times": {"this_property": ["Our DFT code, r²SCAN single point with Bader charges (24 atoms, 324 k-points, spin-polarised): 2.5 min on 32 vCPUs (Intel Xeon)."]}}